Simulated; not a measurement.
{"formula": "La6NiZn5", "space_group": "Immm", "property": "electric field gradients and quadrupole couplings", "method": {"name": "r²SCAN", "program": "our DFT code", "known_error": "In our tests on 74 crystals, 83 quadrupole couplings of various elements lay typically 10% from the measured ones, and within 25% four times in five, though small ones can be far off."}, "notes": ["The gradients are for atoms at rest. Vzz is the tensor's principal value of largest size. A coupling is the size of eQVzz/h, for the isotope's tabulated quadrupole moment Q (Stone, IAEA, INDC(NDS)-0833, 2021). A site's number counts its element's sites in the structure's order.", "The gradient at Ni is less sure than the known error says. In our repeats of gradients over 0.3 × 10²¹ V/m² that passed our other checks, our DFT code's and VASP's sizes differed by over a quarter at 17 of 48 sites of Ni and 12 of 44 of Ir, against 4% of all others."], "caution": "Some of these results are doubtful; see the notes after them.", "values": {"sites": {"La1": {"Vzz_1e21_V_per_m2": 1.45, "asymmetry": 0.28, "Vzz_axis": "along c", "isotope": "139La", "quadrupole_coupling_size_MHz": 7.22, "highest_NQR_line_MHz": 1.53}, "La2": {"Vzz_1e21_V_per_m2": 1.65, "asymmetry": 0.77, "Vzz_axis": "at 63° to its shortest bond (to Ni)", "isotope": "139La", "quadrupole_coupling_size_MHz": 8.21, "highest_NQR_line_MHz": 1.65}, "Ni": {"Vzz_1e21_V_per_m2": -1.96, "asymmetry": 0.56, "isotope": "61Ni", "quadrupole_coupling_size_MHz": 7.67, "highest_NQR_line_MHz": 4.03}, "Zn1": {"Vzz_1e21_V_per_m2": -1.32, "asymmetry": 0.93, "isotope": "67Zn", "quadrupole_coupling_size_MHz": 3.88, "highest_NQR_line_MHz": 1.04}, "Zn2": {"Vzz_1e21_V_per_m2": -0.28, "asymmetry": 0.45, "isotope": "67Zn", "quadrupole_coupling_size_MHz": 0.83, "highest_NQR_line_MHz": 0.24}, "Zn3": {"Vzz_1e21_V_per_m2": 0.39, "asymmetry": 0.93, "isotope": "67Zn", "quadrupole_coupling_size_MHz": 1.16, "highest_NQR_line_MHz": 0.311}}}, "structure": {"cell": {"a": 5.249, "b": 7.432, "c": 15.748}, "sites": [["La", "4g", 0, 0.2339, 0], ["La", "8l", 0, 0.2612, 0.3412], ["Ni", "2b", 0, 0.5, 0.5], ["Zn", "2c", 0.5, 0.5, 0], ["Zn", "4i", 0, 0, 0.1829], ["Zn", "4j", 0.5, 0, 0.3294]], "relaxed_in": "r²SCAN", "starting_structure": "a calculated one from the Alexandria database"}, "ground_state": {"method": "r²SCAN", "program": "our DFT code", "energy_above_hull_meV_per_atom": 20, "magnetic_order": "none"}, "notes_on_the_results": {"notes": ["At La1, a coarser mesh of k-points changes the gradient by 6%.", "At Ni, Zn1, Zn2 and Zn3, a coarser mesh of k-points may change the gradient by up to a quarter, or by 0.04 × 10²¹ V/m² where it is small.", "Where the asymmetry is near 1, Vzz's sign and axis say little."]}, "run_times": {"this_property": ["Our DFT code, r²SCAN single point with electric field gradients, 2 runs (12 atoms): 18 s (320 k-points) and 21 s (576 k-points) on 16 vCPUs (AMD EPYC)."]}}